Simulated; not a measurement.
{"formula": "NbMoRhPt", "space_group": "Pmmm", "property": "plasma frequency and Fermi velocity", "method": {"name": "r²SCAN", "program": "The DFT code and BoltzTraP2 26.3.1", "known_error": "In our tests on 28 metals, its plasma frequencies missed the measured ones by 13% in the median and were mostly too high, most of all in the magnets Fe and FeSn, at 1.7 and 2.6 times the measured."}, "notes": ["BoltzTraP2 interpolated the bands from 510 irreducible k-points. The sums over the Fermi surface are at 300 K, without spin–orbit coupling. The plasma frequency is Drude's, unscreened. All electrons are taken to have one mean free path λ, which isn't calculated. Correlations that make electrons heavier are left out."], "values": {"plasma_frequency_eV": 6.5, "rms_fermi_velocity_1e5_m_per_s": 7.28, "resistivity_times_mean_free_path_1e-16_ohm_m2": 8.84, "lowest_plasma_frequency_eV": 6.39, "highest_plasma_frequency_eV": 6.56, "resistivity_times_mean_free_path_along_best_axis_1e-16_ohm_m2": 8.5, "resistivity_times_mean_free_path_along_worst_axis_1e-16_ohm_m2": 9.25}, "structure": {"cell": {"a": 3.906, "b": 3.919, "c": 3.999}, "sites": [["Nb", "1a", 0, 0, 0], ["Mo", "1f", 0.5, 0.5, 0], ["Rh", "1d", 0.5, 0, 0.5], ["Pt", "1g", 0, 0.5, 0.5]], "relaxed_in": "r²SCAN", "starting_structure": "a calculated one from the Alexandria database"}, "ground_state": {"method": "r²SCAN", "program": "dft", "energy_above_hull_meV_per_atom": 35, "magnetic_order": "none"}, "notes_on_the_results": {"notes": ["The plasma frequency is 6.56 eV along c, 6.54 along b and 6.39 along a, with a root mean square of 6.50. On their own k-mesh, these sums have 0.47 states per eV and atom at the Fermi level.", "The resistivity times λ is 8.50 × 10⁻¹⁶ Ω m² along c, 8.80 along b and 9.25 along a, with a harmonic mean of 8.84."]}, "run_times": {"this_property": ["r²SCAN single point with band energies, 3 runs (4 atoms, 686 k-points): from 14 s (bands at 320 k-points) to 19 s (bands at 510 k-points) on 4 vCPUs (AMD EPYC), summing to 48 s.", "BoltzTraP2, band interpolation and Boltzmann transport, 2 runs (4 atoms, 6 bands): 16 s (219 irreducible k-points) and 18 s (510 irreducible k-points) on 4 vCPUs (AMD EPYC).", "Together these used 5.5 vCPU-minutes."]}}